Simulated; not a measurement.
{"formula": "Sr2YSbO6", "space_group": "P2_1/c", "property": "point defect", "of": {"defect": "Li on Sr's site"}, "method": {"name": "r²SCAN supercell at one k-point, searched from several starting structures in PBEsol, corrected for its size, and set against HSE06's band edges", "program": "VASP 6.6.1, with our DFT code for the band edges and the permittivity, and pydefect 0.10.1 for the correction", "known_error": "Twenty-four acceptors' levels were 0.26 eV from measured ones on average, and mostly too deep, and localised holes were up to 0.8 eV too deep; formation energies were 0.5 eV off for Schottky and Frenkel pairs, nearly all in halides, and a like calculation of neutral oxygen vacancies was 0.8 eV off."}, "notes": ["Charges from +1 to −1 were calculated, in a supercell of 80 atoms whose images lie 11.6 Å apart. There, at one mean-value k-point, away from Γ, VASP relaxed nine defect structures with PBEsol, and then, with r²SCAN, the best at each charge that the defect held. A relaxation stops, often at its first step in the second functional, once it is predicted to gain under 4 meV more in the first or 8 meV in the second, and that gain is counted. One that runs out of steps may have up to 50 meV left. The size correction (after Kumagai and Oba) uses a static permittivity of 15.4 to 17.5 by axis.", "This Li has no valence electron left to give once the defect's charge is −1, so at +1 the further holes are on the host's atoms. Only the nearest neighbours are listed, so longer bonds may be left out. HSE06 often makes so wide a gap too narrow, by a few tenths of an eV or, in the widest, by over 2 eV, so levels may lie further from one edge or both than is given, and one just inside the true gap may be missed. The edges' error also passes into the formation energies of charged states, and of those with a shallow or localised carrier.", "The remaining notes are on the crystal's structure and ground state.", "The gap in r²SCAN is typically 20 to 30% too narrow, by our tests."], "caution": "Some of these results are doubtful; see the notes after them.", "structure": {"cell": {"a": 5.814, "b": 5.865, "c": 10.07, "beta": 125.03}, "sites": [["Sr", "4e", 0.2583, 0.0328, 0.7505], ["Y", "2a", 0, 0, 0], ["Sb", "2d", 0.5, 0, 0.5], ["O", "4e", 0.1893, 0.0201, 0.2651], ["O", "4e", 0.2683, 0.7008, 0.039], ["O", "4e", 0.3438, 0.228, 0.0414]], "relaxed_in": "r²SCAN", "starting_structure": "a calculated one from the Materials Project"}, "values": {"host_band_gap_eV": 5.77, "stable_charges": [1, 0, -1], "transition_levels": [{"charges": "+1/0", "above_valence_band_eV": null, "below_conduction_band_eV": null}, {"charges": "0/-1", "above_valence_band_eV": 1.08, "below_conduction_band_eV": 4.69, "kind": "hole localised at the defect"}], "formation_energy_with_fermi_level_at_valence_band_top_eV": {"+1": 2.24, "0": 2.33, "-1": 3.41}, "formation_energy_with_fermi_level_in_mid_gap_eV": 0.52, "growth_for_these_energies": {"favours_the_defect": "most", "chemical_potentials_from_elements_at_0_K_eV": {"Li": -2.62, "Sr": -5.44}, "in_equilibrium_with": ["O₂ gas at 1000 K and 1 bar", "solid Y₃SbO₇ from the Materials Project", "solid Li₃SbO₄ from the Materials Project"]}, "unpaired_electrons": {"+1": 0, "0": 1, "-1": 0}, "capture_of_a_carrier": {"charge_before": 0, "captures": "electron", "zero_phonon_line_eV": 4.69, "relaxation_energy_eV": 1.15, "mean_phonon_energy_meV": 51, "huang_rhys_factor": 22.4, "classical_barrier_to_nonradiative_capture_eV": 2.73, "emission_peak_if_radiative_eV": 3.54, "emission_width_at_300_K_eV": 0.66}}, "ground_state": {"method": "r²SCAN", "program": "our DFT code", "energy_above_hull_meV_per_atom": 0, "magnetic_order": "none"}, "notes_on_the_results": {"notes": ["Aligned by the mean electrostatic potential, HSE06's valence-band top lies 0.80 eV below r²SCAN's, and its conduction-band bottom 0.23 eV above r²SCAN's, whose gap is 4.74 eV with the supercell's settings. These values leave out spin–orbit coupling, which hardly changes the ground state's gap. Unless it is said below, a deep level stays put while those edges move, so its depth changes by that edge's shift.", "The level (+1/0) isn't settled, since if the localised hole comes out too deep, it comes out too near the valence band. The crossing (+1/−1) doesn't depend on that, and lies 0.58 eV above the valence-band top. At the level (0/−1) the hole is localised on a single O (one with 1 Sb, 2 Sr and 1 Y neighbours). Its energy is taken from the orbital that it empties, in the distorted cell with that orbital filled, since r²SCAN would spread it out, and moves with the valence-band top from r²SCAN to HSE06.", "At a charge of −1, it has 4 O at 2.11 to 2.28 Å, where Sr had 8 O at 2.53 to 2.93 Å (of which 5 O are now 3.46 to 3.77 Å away), and lies 1.0 Å off the site. At a charge of +1, it has 4 O at 2.01 to 2.94 Å, where Sr had 8 O at 2.53 to 2.93 Å (of which 4 O are now 3.28 to 3.71 Å away), and lies 0.8 Å off the site, and one O atom has moved 1.0 Å towards the defect's site, and two O have formed a bond of 1.54 Å. At a charge of 0 the defect has the localised hole. 70% of its orbital is on one O, with 15% on another O nearby. The first O's bond to Sb, of 1.97 Å, lengthens by 0.06 Å, its bond to Y, of 2.19 Å, lengthens by 0.16 Å, and its 2 bonds to Sr, of 2.52 to 3.06 Å, lengthen by between 0.11 and 0.21 Å.", "At a charge of 0 the defect can capture an electron from the conduction-band bottom, which frees 4.69 eV. The atoms then move, by 2.9 amu^½ Å in mass-weighted distance, and give 1.15 eV to phonons, so the emission peaks at 3.54 eV. Of that relaxation, 0.36 eV is the correction for the cell's size, mostly for the ions' polarisation beyond it. The motion and its forces are only those within the cell. By the forces that set off that motion, the phonons' mean energy is 51 meV, and so the Huang–Rhys factor is 22. That makes the band 0.57 eV wide at half its height in the cold, and 0.66 eV at 300 K. The two states' parabolas cross 2.7 eV up, which is the classical barrier to capture without light. Any error in HSE06's gap passes into these energies. Stiff modes rule the phonons' mean energy, so the Huang–Rhys factor is a lower bound. The electron is taken from its band's edge, though by this method it first traps itself in this crystal, by 0.75 eV, which would lower the zero-phonon line by as much. In our tests in GaN, this method's emission peaks were 0.15 to 0.9 eV too low.", "By this method a hole also traps itself in the perfect crystal, by 0.66 eV, so no more than the rest of its depth binds it to the defect.", "These numbers aren't settled, and are only for information. Counted from the valence-band top, the runs put the level (+1/0) at 0.09 eV.", "O₂ is taken as no richer than at 1000 K and 1 bar, and all else is at 0 K. With the Fermi level less than 2.36 eV below the conduction-band bottom its energy is below zero, so it would form until it had pushed the Fermi level back.", "The remaining notes are on the crystal's structure and ground state.", "Learned potentials relaxed some other structures of this formula and put them higher, and DFT didn't calculate them, so one may still be lower."]}, "run_times": {"this_property": ["Our DFT code, r²SCAN single point (20 atoms, 36 k-points): 12 s on 4 vCPUs (AMD EPYC).", "Our DFT code, HSE06 single point with band energies (20 atoms, 24 k-points, bands at 4 k-points): 97 s on 16 vCPUs (AMD EPYC).", "Our DFT code, r²SCAN single point with band energies (20 atoms, 64 k-points, bands at 4 k-points): 16 s on 4 vCPUs (AMD EPYC).", "Our DFT code, r²SCAN DFPT Γ-point phonons, permittivity and Born charges with their ground state (20 atoms, 36 k-points, further k-points of its own for the field's response): 40 s on 16 vCPUs (AMD EPYC).", "pydefect, finite-size charge corrections, 17 runs: 2 to 4 s each on 4 vCPUs, summing to 52 s.", "Its runs, timed or not, include those on the perfect crystal, and any on an element, but not those behind its hull of competing phases."]}}